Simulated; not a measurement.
{"formula": "BiMgF6", "space_group": "P-31c", "property": "Bader charges", "method": {"name": "r²SCAN, with Bader's analysis of the density", "program": "our DFT code", "known_error": "In our tests on over 100 crystals, our DFT code's and VASP's mean charges of an element differed by 0.01 e in the median, and by about 0.3 e at most, in perchlorates, where our DFT code's match a calculation with all the electrons."}, "notes": ["A Bader charge is not an oxidation state: in a salt it's usually smaller, and in an alloy it also counts how the atoms share the space.", "Our own script averages the atoms' charges, and gives any maximum of the density on a bond between two like atoms of a non-metal or metalloid to those atoms.", "The values leave out spin–orbit coupling.", "The remaining notes are on the crystal's structure and ground state.", "r²SCAN can choose the wrong magnetic order, or give one to a crystal that really has none."], "caution": "The crystal's structure or ground state is in some doubt; see the notes after the results.", "structure": {"cell": {"a": 5.136, "c": 9.771}, "sites": [["Bi", "2b", 0, 0, 0], ["Mg", "2c", "1/3", "2/3", 0.25], ["F", "12i", 0.0281, 0.3496, 0.1291]], "relaxed_in": "r²SCAN", "starting_structure": "a calculated one from the Alexandria database"}, "values": {"mean_charges_e": {"Bi": 2.6, "Mg": 1.8, "F": -0.73}, "mean_basin_volumes_Å3": {"Bi": 14.4, "Mg": 4.5, "F": 15.4}}, "ground_state": {"method": "r²SCAN", "program": "our DFT code", "energy_above_hull_meV_per_atom": 74, "magnetic_order": "antiferromagnetic"}, "notes_on_the_results": {"notes": ["The remaining notes are on the crystal's structure and ground state.", "In r²SCAN, a gap as narrow as this crystal's is often half the real one, or less.", "By the formula's charges, its Bi has a partly filled s shell, so in the real crystal those ions may split into two valences, and have no moments. In our tests the lowest forms of BaBiO₃, SrBiO₃ and BiO₂ had two Bi sites and no moments."]}, "run_times": {"this_property": ["Our DFT code, r²SCAN single point with Bader charges (16 atoms, 256 k-points, spin-polarised): 21 s on 16 vCPUs (AMD EPYC)."]}}